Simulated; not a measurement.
{"formula": "Sr2PdPt4In3", "space_group": "P-4m2", "property": "relaxed structure and formation energy", "method": {"name": "r²SCAN", "program": "our DFT code", "known_error": "On alloys and other crystals with few anions or none in our tests, it missed measured formation enthalpies by 0.05 eV per atom and volumes by 1.5% on average. Its competing phases and elements may have used any of our builds. Put on one zero, their energies agreed within 0.13 meV per atom in nine of ten, but about one magnetic run in fifty ended in another state."}, "notes": ["A learned potential took the relaxation's first steps, and DFT finished it. No distortion of lower symmetry was looked for, except any that an order of spins or orbitals brings, so the crystal may be unstable against one.", "The values with spin–orbit coupling rest on a further run, with no atom moved. All the others leave it out. In our tests on six compounds, our DFT code and VASP differed by 0.01 eV per atom on average in the coupling's effect on the formation energy.", "The hull is built from a list of measured and predicted phases of these elements, in the same method. Most of those were relaxed by a learned potential and then loosely by DFT, which in a few left the potential's cell as it was.", "In our tests the cohesive energies of 22 transition metals missed by 0.4 eV per atom on average, and a compound carries its elements' errors in proportion.", "The states at the Fermi level are averaged over about 0.1 eV.", "A label such as Pt1 counts that element's sites, in the structure's order.", "The formation energy is relative to fcc Sr (ferromagnetic in r²SCAN, unlike the real metal; the moments lower that metal by about 8 meV per Sr atom), fcc Pd (ferromagnetic in r²SCAN, unlike the real metal; the moments lower that metal by about 10 meV per Pd atom), fcc Pt and tetragonal In.", "Our list of phases has no other structure of this formula, so none was compared."], "values": {"formation_energy_eV_per_atom": -0.725, "energy_above_hull_meV_per_atom": 84, "cohesive_energy_eV_per_atom": 4.49, "band_gap_eV": 0.0, "states_at_fermi_level_per_eV_per_atom": 0.51, "unenhanced_sommerfeld_coefficient_mJ_per_K2_per_mol_of_atoms": 1.21, "density_g_per_cm3": 10.65, "volume_Å3_per_atom": 21.92, "magnetic_order": "none", "formation_energy_with_spin_orbit_eV_per_atom": -0.694, "band_gap_with_spin_orbit_eV": 0.0, "states_at_fermi_level_with_spin_orbit_per_eV_per_atom": 0.5, "dimensions_of_bonding": 3, "is_polar": false, "nearest_neighbours_Å": {"Pt–In": 2.65, "Pd–Pt": 2.77, "Sr–Pt": 3.18}, "neighbours": {"Sr": "8 Pt (4 at 3.18 and 4 at 3.87 Å), 6 In (4 at 3.41 and 2 at 3.54 Å) and 2 Pd at 3.54 Å", "Pd": "4 Pt at 2.77 Å, 4 In at 3.01 Å and 4 Sr at 3.54 Å [cuboctahedron]", "Pt1 and Pt2": "4 In at 2.68 Å, 4 Pt at 3.01 Å and 4 Sr at 3.87 Å", "Pt3": "3 In (1 at 2.65 and 2 at 2.77 Å), 2 Pd at 2.77 Å and 4 Sr at 3.18 Å", "In1": "4 Pt at 2.77 Å, 4 Pd at 3.01 Å and 4 Sr at 3.54 Å [cuboctahedron]", "In2": "5 Pt (1 at 2.65 and 4 at 2.68 Å) and 4 Sr at 3.41 Å"}, "lowest_mixture_of_other_formulas": [{"formula": "SrPt2In2", "space_group": "P2_1/m", "share_of_atoms": 0.577, "formation_energy_eV_per_atom": -0.813, "structure_is_from": "Alexandria"}, {"formula": "SrPt2", "space_group": "Fd-3m", "share_of_atoms": 0.254, "formation_energy_eV_per_atom": -0.946, "structure_is_from": "the Materials Project"}, {"formula": "Pd13In9", "space_group": "P-3m1", "share_of_atoms": 0.169, "formation_energy_eV_per_atom": -0.588, "structure_is_by_analogy": true}], "energy_above_that_mixture_meV_per_atom": 84}, "structure": {"cell": {"a": 4.253, "c": 12.12}, "sites": [["Sr", "2g", 0, 0.5, 0.2332], ["Pd", "1a", 0, 0, 0], ["Pt", "1c", 0.5, 0.5, 0.5], ["Pt", "1d", 0, 0, 0.5], ["Pt", "2g", 0, 0.5, 0.853], ["In", "1b", 0.5, 0.5, 0], ["In", "2g", 0, 0.5, 0.6343]], "relaxed_in": "r²SCAN", "before_relaxation": {"source": "a calculated one from the Alexandria database", "space_group": "P-4m2", "cell": {"a": 4.275, "c": 12.267}, "sites": [["Sr", "2g", 0, 0.5, 0.2314], ["Pd", "1a", 0, 0, 0], ["Pt", "1c", 0.5, 0.5, 0.5], ["Pt", "1d", 0, 0, 0.5], ["Pt", "2g", 0, 0.5, 0.8526], ["In", "1b", 0.5, 0.5, 0], ["In", "2g", 0, 0.5, 0.6353]]}}, "notes_on_the_results": {"notes": ["No lower state came from starting with parallel spins."]}, "run_times": {"relaxation_and_ground_state": ["The learned potential PET-MAD, first guess at the structure, which DFT may not use (10 atoms): 15 s on 4 vCPUs (AMD EPYC).", "Our DFT code, r²SCAN single point, 5 runs (10 atoms): from 15 s (50 k-points, spin-polarised) to 54 s (384 k-points) on 4 vCPUs (Intel Xeon), summing to 2.8 min.", "Our DFT code, r²SCAN relaxation (10 atoms, 243 k-points, 5 steps): 18 s on 16 vCPUs (Intel Xeon).", "Our DFT code, r²SCAN single point with band energies (10 atoms, 196 k-points, bands at 121 k-points): 21 s on 16 vCPUs (Intel Xeon).", "Our DFT code, r²SCAN single point with density of states (10 atoms, 147 k-points, 1,176-point k-mesh for the density of states): 19 s on 16 vCPUs (Intel Xeon).", "Our DFT code, r²SCAN+SOC single point with density of states (10 atoms, 147 k-points, 1,176-point k-mesh for the density of states): 63 s on 16 vCPUs (Intel Xeon).", "Together these used 44 vCPU-minutes."]}}